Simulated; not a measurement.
{"formula": "RhSbP", "space_group": "P2_1/c", "property": "effective masses", "method": {"name": "r²SCAN without spin–orbit coupling or phonons, as the bare bands' conductivity masses, averaged over each edge's carriers at 300 K", "program": "The DFT code and BoltzTraP2 26.3.1", "known_error": "We have no test on the edges of a gap that may lie between d levels, whose masses depend strongly on the functional."}, "notes": ["A carrier's mass is the harmonic mean over directions.", "The distance to the next band is the least at one k-point, among the states within 0.1 eV of the edge.", "Spin–orbit coupling on its heavy atoms can change the masses markedly.", "Coordinates of k are in the reciprocal axes of the conventional cell."], "caution": "The crystal's structure or ground state is in some doubt; see the notes after the results.", "structure": {"cell": {"a": 6.239, "b": 6.199, "c": 6.256, "beta": 113.52}, "sites": [["Rh", "4e", 0.2058, 0.0158, 0.2032], ["Sb", "4e", 0.3421, 0.6237, 0.1402], ["P", "4e", 0.1488, 0.1364, 0.8273]], "relaxed_in": "r²SCAN", "starting_structure": "a calculated one from the Alexandria database"}, "values": {"electron_mass_mₑ": 0.69, "electron_masses_by_direction_mₑ": {"at 20° from c": 0.4, "along b": 0.83, "at 20° from the normal to the bc plane": 1.5}, "electron_density_of_states_mass_mₑ": 2.0, "effective_density_of_conduction_states_at_300_K_per_cm3": 7.2e+19, "conduction_bottom_at": "zone-boundary point k = (0.5, 0, 0)", "distance_to_the_next_conduction_band_eV": 0.0, "hole_mass_mₑ": 0.33, "hole_masses_by_direction_mₑ": {"at 3° from [10−1]": 0.25, "along b": 0.29, "at 3° from [101]": 0.65}, "hole_density_of_states_mass_mₑ": 0.98, "effective_density_of_valence_states_at_300_K_per_cm3": 2.4e+19, "valence_top_at": "near k = (0.41, 0.49, −0.56)", "distance_to_the_next_valence_band_eV": 0.0}, "ground_state": {"method": "r²SCAN", "program": "dft", "energy_above_hull_meV_per_atom": 0, "magnetic_order": "none"}, "notes_on_the_results": {"notes": ["The remaining notes are on the crystal's structure and ground state.", "Without spin–orbit coupling, a narrow gap in r²SCAN of a compound of Sb, Te, Hg or Tl can be too wide as well as too narrow."]}, "run_times": {"this_property": ["r²SCAN single point with band energies, 6 runs (12 atoms, 5×5×5 k-mesh): from 8 s (bands at 75 k-points) to 16 s (bands at 269 k-points) on 16 vCPUs (AMD EPYC), summing to 76 s.", "r²SCAN single point with band energies (12 atoms, 5×5×5 k-mesh, bands at 1 k-point): 13 s on 4 vCPUs (AMD EPYC).", "BoltzTraP2, band interpolation and Boltzmann transport (12 atoms, 5 bands, 630 irreducible k-points): 42 s on 4 vCPUs (Intel Xeon).", "Together these used 24 vCPU-minutes."]}}